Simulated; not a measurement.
{"title": "Selective deposition: Ti(NMe₂)₄ [tetrakis(dimethylamido)titanium] on a layer of the inhibitor Hacac [acetylacetone (enol)] on bare Ru(0001)", "layer": {"each_molecule_binds_by": "Hacac → C₅H₇O₂* + ½ H₂", "molecules_in_the_full_cell": 4, "molecules_per_nm2": 2.5, "note": "The layer is taken as given here, whether or not it would form and last at a process's temperature."}, "notation": "A star marks what is bound to the surface, and an inhibitor's group is written as its formula in square brackets.", "series": [{"series": "Selective deposition: Ti(NMe₂)₄ [tetrakis(dimethylamido)titanium] on a layer of Hacac [acetylacetone (enol)] on each surface", "what_changes": "the surface"}, {"series": "Selective deposition: each precursor on a layer of Hacac [acetylacetone (enol)] on bare Ru(0001)", "what_changes": "the precursor"}, {"series": "Selective deposition: Ti(NMe₂)₄ [tetrakis(dimethylamido)titanium] on a layer of each inhibitor on bare Ru(0001)", "what_changes": "the inhibitor"}], "method": {"slab": "The slab was cut from the bulk crystal, with 4 atomic layers. The lowest 2 are held at the bulk's places. Its pattern was then repeated in a wider cell. Learned potentials proposed the layer's packing. For this record DFT relaxed all but the 50 held atoms of the slab's 156 (Ru₁₀₀C₂₀H₂₈O₈), in a periodic cell of 13.49 by 13.49 Å at 120° (1.57 nm²) that is 30 Å high. Those atoms and that height are the full layer's.", "dft": "Plane-wave PAW DFT, with a cutoff of 540 eV (around which the plane waves fade out), a 2×2 mesh of k-points shifted from Γ by 0.5 and 0.5 of a step, Gaussian smearing of 0.2 eV and a dipole correction. Each gas is one molecule in a box, at the same cutoff. Structures were converged on r²SCAN+rVV10's own forces, to 0.05 eV/Å, or at worst 0.1, unless a doubt says otherwise, by our optimiser, in which a learned potential only chooses the next point. Each energy is then a single point with a search for lower electronic states, magnetic ones included. The values in optB88-vdW and rev-vdW-DF2 are such single points on r²SCAN+rVV10's structures, and not those methods' own minima or saddles.", "search": "The structures were proposed by the potential PET-MAD (PET-MAD-S 1.6, learned from r²SCAN without spin), with D3(BJ) added. For binding, the whole precursor was dropped on the layer from up to 30 starts, and the lowest were briefly annealed with the layer. A reaction's own start counts as bound too, unless the potential's way in to it has a hump that would hinder it. A lower start behind such a hump is noted, or listed as a reaction if it binds by over 1.8 eV. Each search's energies count from the lowest, in DFT, of a few forms of the layer alone, among them any lower one that it had itself made. These reactions were searched, unless a note says otherwise: the sort that is fastest on the clean face and up to two others, at the roomiest places that the layer leaves, and the likeliest of a few sorts of attack on the inhibitor. For each, the precursor was lowered into the layer from up to 30 starts, held with its bonds half made, and annealed. The lowest structures were climbed to saddles, or scanned along those bonds. Where the top was low, the precursor was also drawn back out by stages, to look for a higher point on its way in. DFT then converged the best path's top and its products, but didn't follow the path between them. A saddle has a negative curvature in DFT along the reacting bonds, and may have soft unstable motions besides. Where none was reached, the top is a structure that springs held, without the springs' energy, which can lie above or below the true saddle. Where the way in has a top too, the values are for the one whose free energy at 500 K is estimated to be higher, and each rate takes whichever is higher by its own method and temperature. A second learned potential also annealed some of the best structures, and its structure is used where DFT found that clearly lower. A lower pose or path, or another reaction altogether, may exist.", "states": "All of these are r²SCAN+rVV10's, unless a key names another method. An atom's number is its place in the cell, and a bonded neighbour is any atom within about 1.3 times the sum of the covalent radii, which at a saddle can be a mere contact. Energies count from the surface before the step, with any arriving gas far away. The dipole is the whole cell's, and is positive where its positive end is on top. The room above a site is the mean distance to the inhibitors' nearest heavy atom from points 1.5, 3 and 4.5 Å above it, each counted up to 6 Å. Positions are those of the precursor and the atoms that hold it, with the vacuum along +z.", "rates": "Rates are by transition-state theory, from each named method's energies on r²SCAN+rVV10's structures, with a value for each temperature. The spread is the range of the methods' logarithms. rev-vdW-DF2 and optB88-vdW are close kin, so their agreement shows little. Gases are ideal, with their translation, rigid rotation, symmetry number and spin. Estimated vibrations come from a rule of ours, which turns a gas's rigid motions into soft vibrations and is fitted to calculated ones, so their prefactors are only typical ones. On 919 calculated states, most of them outside that fit, it misses the free energy's thermal part by 12% on average (about 13-fold in a rate at 280 °C), and by far more with bulky ligands, so it's shifted to match a like calculated state where there is one. For a bulky precursor that is bonded or reacting on an insulator's layer, that shift instead comes from fits of ours to how tightly its structure is held, made on about 4,000 calculated states. With each face left out in turn, they miss those states' thermal part by 5% on average (about threefold in a rate at 250 °C). They're less sure in the most crowded states, and at a top that is no saddle. On a conductor's layer the same fits are used, and are less sure, since they were made on insulators. They're corrected there by half of their mean miss on the clean face, for that precursor or else for others. Every site is taken to cover 0.2 nm², to match the calculated one, to ignore its neighbours and to trap each molecule that strikes it while it's empty. Desorption follows from that by detailed balance. “At once” marks a constant over kT/h, about 10¹³ s⁻¹, where this theory fails and no spread is given. A reaction's rate is how fast an unreacted site is converted for good, if that were its only reaction. A product can fall back until its by-product leaves, or until a further step uses it up, which is assumed to take a second. Only the time that a site spends unreacted is counted, so a rate can exceed that step's. An H atom that splits off an arriving molecule on a metal is assumed not to return. The rate includes the wait for a molecule, so it can't exceed the collisions, and methods that all reach that limit may still differ on the barrier. Tunnelling, other conformers and a weakly bound molecule's free gliding are left out, so the spread isn't the whole error. These are single steps on an ideal face, and not rates of growth."}, "known_errors": ["This method's transition states missed our check against measurements: r²SCAN+rVV10 put 18 of 19, mostly of small molecules on silicon and metals, lower against the gas than experiments do, and was off by 0.38 eV on average (76% of their mean size, or 3.7 decades in a rate at 250 °C), and rev-vdW-DF2 by 0.30 eV (59%). A second check judged r²SCAN+rVV10's mean errors by pass marks that we fixed beforehand. Its measurements are mostly of small molecules, and its desorptions mostly of weakly bound ones, near 200 K. The 55 free-energy barriers to desorption from metals were 22% off, mostly too high, which passes, but is no better than guessing one value for all (rev-vdW-DF2 was 30% off, mostly too low, and misses). Without Au and Ag r²SCAN+rVV10's error is 32%, which would miss. The 31 on bare oxides and graphite were 18% off, which passes (rev-vdW-DF2 was 29% off, and misses). The 20 prefactors of desorption were 1.5 decades off, mostly too high, which only just passes, but is no better than guessing one value for all. The 16 free-energy barriers to a first reaction on metals were 26% off, mostly too low, which misses (rev-vdW-DF2 was 26% off, mostly too low, and misses). The 14 free-energy barriers to a layer's decomposition on metals were 51% off, mostly too high, which misses, and is no better than guessing one value for all (rev-vdW-DF2 was 50% off, and misses). The worst was four times too high, in a perfect layer that left its fragments no free site, and 3 more layers gave no value. The 10 chances that a precursor reacts at a collision were 4.2 decades off, too high in 8, which misses, and is no better than guessing one value for all (rev-vdW-DF2 was 4.0 decades off, too high in 8, and misses). About half of those references are our estimates from the dose that saturates a face, whereas the calculation is for its best site. The 12 chances that H₂ or CH₄ reacts at a collision with a metal were 1.6 decades off, too high in 12, which passes (rev-vdW-DF2 was 1.0 decades off, too high in 10, and passes). The 43 full layers' densities were 27% off, which misses. On metals the outcome was right for 42 of 43 molecules that react on heating, and 18 of 27 that leave whole, which misses. Another 5 of its slowest cases hadn't ended. No rate was checked for a precursor of Mo, Ru or Hf, on a native oxide, or for any precursor on a layer.", "The layer is one packing in a small periodic cell, on an ideal slab, and a missing molecule repeats in every cell. A real layer has a range of gaps, and boundaries and dirt, and can spread aside to make room. A co-reactant can also change it, as by hydrolysing a silane's remaining ligands. So these numbers don't say whether a real film grows. No barrier in a layer has been checked against a measurement.", "Forty cases on layers were searched again, from another seed and with twice the effort. In r²SCAN+rVV10, 76 bound states moved by 0.06 eV on average (5% of the binding), and three were lower by 0.2 to 0.9 eV. 126 reactions' tops moved by 0.15 eV (13% of their mean distance from the gas's level): 12 were lower by 0.2 to 1.3 eV, and 14 higher by 0.2 to 1.0. So the fastest rate at 250 °C moved over a hundredfold on 17 of 75 faces. Both searches share their potentials and their rules for sites, and can miss the same path.", "Outside the rates, energies are electronic ones, extrapolated to no smearing, with no zero-point, thermal or entropy terms and no spin–orbit coupling. They hold for this slab and coverage, and the slab's size wasn't varied for this case.", "These are calculated steps on ideal slabs, and no forecast of whether or where a film grows, even where the methods agree. A rule that we built on such steps called 22 of 50 published cases of selective deposition rightly (44%), where always saying “no selectivity” gets 25."], "on_the_full_layer": {"the_layer_alone": {"room_above_the_roomiest_site_Å": 2.9, "work_function_eV": 3.36, "dipole_e_Å": 1.52}, "binding": {"value": {"quantity": "adsorption energy of the whole precursor, which is negative where it binds", "eV": {"r²SCAN+rVV10": -0.92, "optB88-vdW": -1.12, "rev-vdW-DF2": -0.78}, "agreement": "The slab's 3 methods with dispersion agree on the sign, and span 0.34 eV, or 37% of r²SCAN+rVV10's value."}, "held_by": "no bond or hydrogen bond, going by distances", "shortest_distances_Å": {"its H to an inhibitor's O": 2.41}, "height_of_its_Ti_above_the_undisturbed_layer's_highest_heavy_atom_Å": 0.4, "bader_charge_of_the_bound_molecule_e": 0.01}, "reactions": [{"sort": "scission of one of its C–H bonds", "equation": "Ti(NMe₂)₄ → C₈H₂₃N₄Ti* + H*, by C–H scission", "outcome": "DFT converged a saddle, which in the learned potential leads from the whole precursor to the products.", "doubts": ["Some of these results are doubtful; see the notes after them."], "values": [{"quantity": "energy of the saddle, from the layer and the gas apart", "eV": {"r²SCAN+rVV10": 0.56, "optB88-vdW": 0.52, "rev-vdW-DF2": 0.85}, "agreement": "The slab's 3 methods with dispersion agree on the sign, and span 0.33 eV, or 59% of r²SCAN+rVV10's value."}, {"quantity": "barrier, from the bound precursor to the saddle", "eV": {"r²SCAN+rVV10": 1.48, "optB88-vdW": 1.63, "rev-vdW-DF2": 1.63}, "agreement": "The slab's 3 methods with dispersion span 0.15 eV, or 10% of r²SCAN+rVV10's value."}, {"quantity": "that top less the same reaction's on the clean face, each from its own reactants apart, in its own cell and at its own best site, which needn't be the same one", "eV": {"r²SCAN+rVV10": 3.9, "optB88-vdW": 3.05, "rev-vdW-DF2": 3.49}, "agreement": "The slab's 3 methods with dispersion agree on the sign, and span 0.85 eV, or 22% of r²SCAN+rVV10's value."}, {"quantity": "reaction energy with all the products on the surface, from the layer and the gas apart", "eV": {"r²SCAN+rVV10": 0.13, "optB88-vdW": -0.06, "rev-vdW-DF2": 0.27}, "agreement": "The slab's 3 methods with dispersion disagree on the sign, and span 0.33 eV, or 254% of r²SCAN+rVV10's value."}], "states": [{"state": "the reaction's top", "energy_eV": 0.56, "lengths_Å": {"C167–H170": 1.65, "H170–Ru79": 2.11, "C167–Ru79": 3.04}, "height_of_its_Ti_above_the_undisturbed_layer's_highest_heavy_atom_Å": -0.9, "bonded_neighbours_Å": {"Ru79": "9 Ru at 2.55 to 2.71", "C167": "H172 1.08, H171 1.09, N168 1.34", "H170": "Ru83 1.95"}, "bader_charges_e": {"Ru79": 0.03, "C167": 0.52, "H170": -0.19}, "work_function_eV": 2.96, "dipole_e_Å": 1.86}, {"state": "the products on the surface", "energy_eV": 0.13, "lengths_Å": {"C167–H170": 3.77, "H170–Ru79": 1.89, "C167–Ru79": 3.73}, "height_of_its_Ti_above_the_undisturbed_layer's_highest_heavy_atom_Å": 0.1, "bonded_neighbours_Å": {"Ru79": "H170 1.89, 9 Ru at 2.56 to 2.69", "C167": "H171 1.08, H172 1.09, N168 1.29", "H170": "Ru79 1.89, Ru83 1.91, Ru84 1.92"}, "bader_charges_e": {"Ru79": 0.04, "C167": 0.71, "H170": -0.32}, "work_function_eV": 2.35, "dipole_e_Å": 2.4}], "notes_on_the_results": {"doubts": ["Its product has a TiC₈H₂₃N₄ with no bond to the face or the layer. Whether that would stay wasn't calculated.", "The search moved inhibitors by up to 3.5 Å across the face, and the energies include that. No barrier to those moves was calculated, so the layer may block more than this shows."]}}, {"sort": "scission of its Ti–NMe₂ bond", "equation": "Ti(NMe₂)₄ → Ti(NMe₂)₃* + NMe₂*"}, {"sort": "an attack at the inhibitor's own O–H", "equation": "[C₅H₆O₂]H* + Ti(NMe₂)₄ → [C₅H₆O₂]Ti(NMe₂)₃* + HNMe₂", "outcome": "DFT converged a saddle, which in the learned potential leads from the whole precursor to the products. On the way in between the inhibitors, the potential found no hump that lay above both its own top of the reaction and a level 1.1 eV under the gas.", "values": [{"quantity": "energy of the saddle, from the layer and the gas apart", "eV": {"r²SCAN+rVV10": -0.34, "optB88-vdW": -0.42, "rev-vdW-DF2": -0.13}, "agreement": "The slab's 3 methods with dispersion agree on the sign, and span 0.29 eV, or 85% of r²SCAN+rVV10's value."}, {"quantity": "barrier, from the bound precursor to the saddle", "eV": {"r²SCAN+rVV10": 0.58, "optB88-vdW": 0.7, "rev-vdW-DF2": 0.65}, "agreement": "The slab's 3 methods with dispersion span 0.12 eV, or 21% of r²SCAN+rVV10's value."}, {"quantity": "reaction energy with all the products on the surface, from the layer and the gas apart", "eV": {"r²SCAN+rVV10": -0.83, "optB88-vdW": -1.12, "rev-vdW-DF2": -0.67}, "agreement": "The slab's 3 methods with dispersion agree on the sign, and span 0.45 eV, or 54% of r²SCAN+rVV10's value."}, {"quantity": "reaction energy with its last product in the gas, from the layer and the gas apart", "eV": {"r²SCAN+rVV10": -0.48, "optB88-vdW": -0.74, "rev-vdW-DF2": -0.36}, "agreement": "The slab's 3 methods with dispersion agree on the sign, and span 0.38 eV, or 79% of r²SCAN+rVV10's value."}], "states": [{"state": "the reaction's top", "energy_eV": -0.34, "lengths_Å": {"H156–N159": 1.34, "Ti157–O149": 3.75, "O149–H156": 1.2, "Ti157–N159": 2.03}, "height_of_its_Ti_above_the_undisturbed_layer's_highest_heavy_atom_Å": 0.2, "bonded_neighbours_Å": {"O149": "H156 1.20, C147 1.39, Ru92 2.25", "H156": "O149 1.20, N159 1.34", "Ti157": "N186 1.90, N177 1.91, N168 1.91, N159 2.03", "N159": "H156 1.34, C158 1.47, C160 1.48, Ti157 2.03"}, "bader_charges_e": {"O149": -1.17, "H156": 0.56, "Ti157": 2.06, "N159": -1.19}, "work_function_eV": 2.39, "dipole_e_Å": 2.36}, {"state": "the products on the surface", "energy_eV": -0.83, "lengths_Å": {"H156–N159": 1.02, "Ti157–O149": 2.1, "O149–H156": 2.21, "Ti157–N159": 2.23}, "height_of_its_Ti_above_the_undisturbed_layer's_highest_heavy_atom_Å": 0.0, "bonded_neighbours_Å": {"O149": "C147 1.28, Ti157 2.10", "H156": "N159 1.02", "Ti157": "N168 1.90, N186 1.92, N177 1.96, N159 2.23, O149 2.10", "N159": "H156 1.02, C158 1.47, C160 1.48, Ti157 2.23"}, "bader_charges_e": {"O149": -1.28, "H156": 0.41, "Ti157": 2.11, "N159": -1.11}, "work_function_eV": 2.77, "dipole_e_Å": 2.04}, {"state": "the surface without what leaves", "energy_eV": -0.48, "lengths_Å": {"Ti157–O149": 1.87}, "height_of_its_Ti_above_the_undisturbed_layer's_highest_heavy_atom_Å": -1.1, "bonded_neighbours_Å": {"O149": "C147 1.38, Ti157 1.87", "Ti157": "O149 1.87, N177 1.90, N186 1.90, N168 1.90"}, "bader_charges_e": {"O149": -1.2, "Ti157": 2.1}, "work_function_eV": 3.16, "dipole_e_Å": 1.69}], "positions_Å": {"the reaction's top": "Ru92 5.35 7.79 12.36; C147 4.85 5.92 14.44; O149 5.14 7.27 14.54; H156 4.68 7.66 15.58; Ti157 5.54 7.64 18.25; C158 4.10 9.57 16.35; N159 4.28 8.17 16.76; C160 2.98 7.62 17.21; H161 3.84 9.60 15.28; H162 3.29 10.04 16.91; H163 5.01 10.16 16.49; H164 2.61 8.17 18.08; H165 3.08 6.57 17.49; H166 2.24 7.68 16.41; C167 7.58 9.79 18.45; N168 7.26 8.44 18.03; C169 8.46 7.67 17.80; H170 8.27 10.27 17.74; H171 6.69 10.42 18.51; H172 8.07 9.80 19.44; H173 8.23 6.67 17.44; H174 9.06 7.57 18.72; H175 9.10 8.15 17.05; C176 4.36 9.75 19.88; N177 4.73 8.35 19.83; C178 4.37 7.65 21.04; H179 3.28 9.86 20.07; H180 4.57 10.25 18.93; H181 4.90 10.29 20.67; H182 4.66 6.60 20.98; H183 4.87 8.10 21.92; H184 3.29 7.71 21.22; C185 6.69 5.41 19.50; N186 5.67 5.77 18.52; C187 4.91 4.62 18.08; H188 6.25 4.88 20.36; H189 7.45 4.76 19.06; H190 7.19 6.31 19.88; H191 4.24 4.88 17.27; H192 5.57 3.82 17.71; H193 4.31 4.19 18.91"}}], "rates": {"celsius": [150, 250, 350], "gas_pressure_Pa": 10, "log10_collisions_with_a_site_per_second": [4.2, 4.2, 4.1], "the_whole_molecule": {"vibrations": "estimated", "entropy_of_adsorption_J_per_mol_K_at_250_C_and_1_bar": -208, "desorption": {"log10_prefactor_per_second_at_250_C": 18.8, "arrhenius_activation_energy_eV_at_250_C": {"r²SCAN+rVV10": 0.81, "rev-vdW-DF2": 0.67, "optB88-vdW": 1.0}, "log10_rate_constant_per_second": {"r²SCAN+rVV10": [9.2, 11.1, 12.3], "rev-vdW-DF2": [10.8, 12.4, "at once"], "optB88-vdW": [6.9, 9.2, 10.7], "spread": [3.9, 3.2, null]}}, "log10_share_of_sites_taken_if_it_did_not_react": {"r²SCAN+rVV10": [-5.0, -6.9, -8.1], "rev-vdW-DF2": [-6.6, -8.2, -9.3], "optB88-vdW": [-2.6, -5.0, -6.6], "spread": [4.0, 3.2, 2.7]}}, "reactions": [{"equation": "Ti(NMe₂)₄ → C₈H₂₃N₄Ti* + H*, by C–H scission", "note": "By r²SCAN+rVV10 at 150 °C its H could return within a second, so its rate holds only if that H is carried off.", "vibrations": "estimated", "over_its_transition_state_from_the_bound_molecule": {"log10_prefactor_per_second_at_250_C": 10.2, "log10_rate_constant_per_second": {"r²SCAN+rVV10": [-5.2, -2.3, -0.3], "rev-vdW-DF2": [-7.0, -3.7, -1.5], "optB88-vdW": [-7.0, -3.7, -1.5], "spread": [1.8, 1.4, 1.2]}}, "log10_rate_per_site_per_second_if_it_were_the_only_reaction": {"r²SCAN+rVV10": [-10.1, -9.1, -8.4], "rev-vdW-DF2": [-13.6, -11.9, -10.7], "optB88-vdW": [-9.6, -8.7, -8.1], "spread": [4.0, 3.2, 2.6]}}, {"equation": "Ti(NMe₂)₄ → Ti(NMe₂)₃* + NMe₂*"}, {"equation": "[C₅H₆O₂]H* + Ti(NMe₂)₄ → [C₅H₆O₂]Ti(NMe₂)₃* + HNMe₂, where the inhibitor's group is in square brackets", "vibrations": "estimated", "over_its_transition_state_from_the_bound_molecule": {"log10_prefactor_per_second_at_250_C": 10.6, "arrhenius_activation_energy_eV_at_250_C": {"r²SCAN+rVV10": 0.41, "rev-vdW-DF2": 0.48, "optB88-vdW": 0.52}, "log10_rate_constant_per_second": {"r²SCAN+rVV10": [5.8, 6.7, 7.3], "rev-vdW-DF2": [4.9, 6.0, 6.8], "optB88-vdW": [4.4, 5.6, 6.4], "spread": [1.4, 1.1, 0.9]}}, "log10_reverse_rate_constant_per_second": {"r²SCAN+rVV10": [9.6, 10.4, 11.0], "rev-vdW-DF2": [9.0, 9.9, 10.6], "optB88-vdW": [7.0, 8.3, 9.2], "spread": [2.6, 2.1, 1.8]}, "desorption_of_its_by_product": "at once", "log10_chance_that_a_colliding_molecule_reacts_before_it_leaves": {"r²SCAN+rVV10": [-3.4, -4.4, -5.0], "rev-vdW-DF2": [-5.9, -6.4, -6.7], "optB88-vdW": [-2.5, -3.6, -4.3], "spread": [3.4, 2.8, 2.4]}, "log10_rate_per_site_per_second_if_it_were_the_only_reaction": {"r²SCAN+rVV10": [0.8, -0.2, -0.8], "rev-vdW-DF2": [-1.7, -2.2, -2.5], "optB88-vdW": [1.7, 0.6, -0.2], "spread": [3.4, 2.8, 2.3]}}]}}, "on_the_layer_with_one_molecule_missing": {"the_layer_alone": {"room_above_the_roomiest_site_Å": 3.1, "work_function_eV": 3.71, "dipole_e_Å": 1.23}, "binding": {"value": {"quantity": "adsorption energy of the whole precursor, which is negative where it binds", "eV": {"r²SCAN+rVV10": -1.0, "optB88-vdW": -1.07, "rev-vdW-DF2": -0.77}, "agreement": "The slab's 3 methods with dispersion agree on the sign, and span 0.30 eV, or 30% of r²SCAN+rVV10's value."}, "held_by": "no bond or hydrogen bond, going by distances", "shortest_distances_Å": {"its H to the face's Ru": 2.37}, "height_of_its_Ti_above_the_undisturbed_layer's_highest_heavy_atom_Å": 2.6, "bader_charge_of_the_bound_molecule_e": 0.02}, "reactions": [{"sort": "scission of one of its C–H bonds", "equation": "Ti(NMe₂)₄ → C₈H₂₃N₄Ti* + H*, by C–H scission", "outcome": "DFT converged a saddle, which in the learned potential leads from the whole precursor to the products. On the way in between the inhibitors, the potential found no hump that lay above both its own top of the reaction and a level 1.1 eV under the gas.", "values": [{"quantity": "energy of the saddle, from the layer and the gas apart", "eV": {"r²SCAN+rVV10": -0.47, "optB88-vdW": -0.5, "rev-vdW-DF2": -0.28}, "agreement": "The slab's 3 methods with dispersion agree on the sign, and span 0.22 eV, or 47% of r²SCAN+rVV10's value."}, {"quantity": "barrier, from the bound precursor to the saddle", "eV": {"r²SCAN+rVV10": 0.52, "optB88-vdW": 0.57, "rev-vdW-DF2": 0.49}, "agreement": "The slab's 3 methods with dispersion span 0.08 eV, or 15% of r²SCAN+rVV10's value."}, {"quantity": "that top less the same reaction's on the clean face, each from its own reactants apart, in its own cell and at its own best site, which needn't be the same one", "eV": {"r²SCAN+rVV10": 2.87, "optB88-vdW": 2.03, "rev-vdW-DF2": 2.37}, "agreement": "The slab's 3 methods with dispersion agree on the sign, and span 0.84 eV, or 29% of r²SCAN+rVV10's value."}, {"quantity": "reaction energy with all the products on the surface, from the layer and the gas apart", "eV": {"r²SCAN+rVV10": -1.07, "optB88-vdW": -0.92, "rev-vdW-DF2": -0.77}, "agreement": "The slab's 3 methods with dispersion agree on the sign, and span 0.30 eV, or 28% of r²SCAN+rVV10's value."}], "states": [{"state": "the reaction's top", "energy_eV": -0.47, "lengths_Å": {"C144–H148": 1.7, "H148–Ru79": 1.75, "C144–Ru79": 2.57}, "height_of_its_Ti_above_the_undisturbed_layer's_highest_heavy_atom_Å": 2.4, "bonded_neighbours_Å": {"Ru79": "H148 1.75, 9 Ru at 2.59 to 2.73", "C144": "H149 1.08, H147 1.09, N145 1.37", "H148": "Ru79 1.75"}, "bader_charges_e": {"Ru79": 0.06, "C144": 0.35, "H148": -0.16}, "work_function_eV": 3.13, "dipole_e_Å": 1.73}, {"state": "the products on the surface", "energy_eV": -1.07, "lengths_Å": {"C144–H148": 2.68, "H148–Ru79": 1.94, "C144–Ru79": 2.93}, "height_of_its_Ti_above_the_undisturbed_layer's_highest_heavy_atom_Å": 2.2, "bonded_neighbours_Å": {"Ru79": "H148 1.94, 9 Ru at 2.55 to 2.73", "C144": "H149 1.09, H147 1.22, N145 1.36, Ru80 2.10", "H148": "Ru83 1.81, Ru79 1.94, Ru84 1.96"}, "bader_charges_e": {"Ru79": 0.08, "C144": 0.31, "H148": -0.29}, "work_function_eV": 3.01, "dipole_e_Å": 1.84}]}, {"sort": "scission of its Ti–NMe₂ bond", "equation": "Ti(NMe₂)₄ → Ti(NMe₂)₃* + NMe₂*"}, {"sort": "an attack at the inhibitor's own O–H", "equation": "[C₅H₆O₂]H* + Ti(NMe₂)₄ → [C₅H₆O₂]Ti(NMe₂)₃* + HNMe₂"}], "rates": {"celsius": [150, 250, 350], "gas_pressure_Pa": 10, "log10_collisions_with_a_site_per_second": [4.2, 4.2, 4.1], "the_whole_molecule": {"vibrations": "estimated", "entropy_of_adsorption_J_per_mol_K_at_250_C_and_1_bar": -208, "desorption": {"log10_prefactor_per_second_at_250_C": 18.8, "arrhenius_activation_energy_eV_at_250_C": {"r²SCAN+rVV10": 0.88, "rev-vdW-DF2": 0.65, "optB88-vdW": 0.95}, "log10_rate_constant_per_second": {"r²SCAN+rVV10": [8.3, 10.3, 11.7], "rev-vdW-DF2": [11.0, 12.5, "at once"], "optB88-vdW": [7.4, 9.6, 11.1], "spread": [3.6, 2.9, null]}}, "log10_share_of_sites_taken_if_it_did_not_react": {"r²SCAN+rVV10": [-4.1, -6.2, -7.5], "rev-vdW-DF2": [-6.8, -8.4, -9.4], "optB88-vdW": [-3.2, -5.5, -7.0], "spread": [3.6, 2.9, 2.4]}}, "reactions": [{"equation": "Ti(NMe₂)₄ → C₈H₂₃N₄Ti* + H*, by C–H scission", "note": "By r²SCAN+rVV10 at 150 °C its H could return within a second, so its rate holds only if that H is carried off.", "vibrations": "estimated", "over_its_transition_state_from_the_bound_molecule": {"log10_prefactor_per_second_at_250_C": 11.9, "log10_rate_constant_per_second": {"r²SCAN+rVV10": [7.9, 8.6, 9.2], "rev-vdW-DF2": [8.3, 9.0, 9.4], "optB88-vdW": [7.3, 8.2, 8.8], "spread": [1.0, 0.8, 0.6]}}, "log10_rate_per_site_per_second_if_it_were_the_only_reaction": {"r²SCAN+rVV10": [3.7, 2.5, 1.6], "rev-vdW-DF2": [1.5, 0.6, 0.0], "optB88-vdW": [3.8, 2.7, 1.8], "spread": [2.3, 2.1, 1.8]}}, {"equation": "Ti(NMe₂)₄ → Ti(NMe₂)₃* + NMe₂*"}, {"equation": "[C₅H₆O₂]H* + Ti(NMe₂)₄ → [C₅H₆O₂]Ti(NMe₂)₃* + HNMe₂, where the inhibitor's group is in square brackets", "vibrations": "estimated", "over_its_transition_state_from_the_bound_molecule": {"log10_prefactor_per_second_at_250_C": 10.1, "log10_rate_constant_per_second": {"r²SCAN+rVV10": [11.0, 10.8, 10.7], "rev-vdW-DF2": [10.6, 10.5, 10.5], "optB88-vdW": [11.3, 11.0, 10.9], "spread": [0.7, 0.5, 0.4]}}, "log10_reverse_rate_constant_per_second": {"r²SCAN+rVV10": [9.9, 10.6, 11.1], "rev-vdW-DF2": [9.5, 10.2, 10.8], "optB88-vdW": [8.5, 9.4, 10.1], "spread": [1.4, 1.2, 1.0]}, "desorption_of_its_by_product": "at once", "log10_chance_that_a_colliding_molecule_reacts_before_it_leaves": {"r²SCAN+rVV10": [0.0, -0.1, -1.0], "rev-vdW-DF2": [-0.5, -2.0, -3.1], "optB88-vdW": [0.0, 0.0, -0.4], "spread": [0.5, 2.0, 2.7]}, "log10_rate_per_site_per_second_if_it_were_the_only_reaction": {"r²SCAN+rVV10": [4.2, 4.1, 3.1], "rev-vdW-DF2": [3.7, 2.2, 1.1], "optB88-vdW": [4.2, 4.2, 3.7], "spread": [0.5, 2.0, 2.6]}}]}}, "run_times": ["annealing of the layer with the learned potential PET-MAD and D3(BJ), 2 runs (142 to 156 atoms): 368 to 1,470 s each on 16 vCPUs (AMD EPYC).", "search for the precursor's poses on the layer with the learned potential PET-MAD and D3(BJ), 2 runs (179 to 193 atoms): 872 to 1,182 s each on 16 vCPUs (AMD EPYC, Intel Xeon).", "search for the precursor's reaction in the layer with the learned potential PET-MAD and D3(BJ), 6 runs (179 to 193 atoms): 2,230 to 5,181 s each on 16 vCPUs (AMD EPYC).", "r²SCAN+rVV10 relaxation of a molecule in the DFT code, with the learned potential PET-MAD choosing the steps (37 atoms): 45 s on 16 vCPUs (AMD EPYC).", "r²SCAN+rVV10 single point of a molecule in the DFT code, with a search for lower electronic states (37 atoms): 45 s on 16 vCPUs (AMD EPYC).", "r²SCAN+rVV10 relaxation, with the learned potential PET-MAD choosing the steps, 24 runs (142 to 193 atoms): 108 to 1,920 s each on 16 vCPUs (AMD EPYC, Intel Xeon).", "anneals by molecular dynamics, and relaxations with a learned potential, and not DFT, 12 runs (179 to 193 atoms): 156 to 265 s each on one shared H100.", "r²SCAN+rVV10 single point, with a search for lower electronic states, 15 runs (142 to 193 atoms): 1,582 to 5,275 s each on 16 vCPUs (AMD EPYC, Intel Xeon).", "r²SCAN+rVV10 search for a saddle in the DFT code, with the learned potential PET-MAD choosing the steps, 9 runs (179 to 193 atoms): 541 to 3,143 s each on 16 vCPUs (AMD EPYC, Intel Xeon).", "r²SCAN+rVV10 held relaxation, with the learned potential PET-MAD choosing the steps, 2 runs (193 atoms): 720 to 1,220 s each on 16 vCPUs (Intel Xeon).", "a run of the DFT code that needed more memory, 4 runs (179 to 193 atoms): 908 to 1,824 s each on 16 vCPUs (AMD EPYC, Intel Xeon).", "r²SCAN+rVV10 single point, with a search for lower electronic states, 3 runs (193 atoms): 1,000 to 3,223 s each on 32 vCPUs (AMD EPYC, Intel Xeon).", "r²SCAN+rVV10 relaxation of a molecule in the DFT code, with the learned potential PET-MAD choosing the steps (10 atoms): 20 s on 8 vCPUs (AMD EPYC).", "r²SCAN+rVV10 single point of a molecule in the DFT code, with a search for lower electronic states (10 atoms): 21 s on 8 vCPUs (AMD EPYC).", "rev-vdW-DF2 single point, with a search for lower electronic states, 17 runs (142 to 193 atoms): 967 to 2,914 s each on 16 vCPUs (AMD EPYC, Intel Xeon).", "optB88-vdW single point, with a search for lower electronic states, 18 runs (142 to 193 atoms): 787 to 2,941 s each on 16 vCPUs (AMD EPYC, Intel Xeon).", "rev-vdW-DF2 single point of a molecule in the DFT code, with a search for lower electronic states (37 atoms): 22 s on 16 vCPUs (AMD EPYC).", "optB88-vdW single point of a molecule in the DFT code, with a search for lower electronic states (37 atoms): 33 s on 16 vCPUs (AMD EPYC).", "rev-vdW-DF2 single point of a molecule in the DFT code, with a search for lower electronic states (10 atoms): 14 s on 8 vCPUs (AMD EPYC).", "optB88-vdW single point of a molecule in the DFT code, with a search for lower electronic states (10 atoms): 15 s on 8 vCPUs (AMD EPYC).", "rev-vdW-DF2 single point, with a search for lower electronic states (179 atoms): 550 s on 32 vCPUs (AMD EPYC)."]}